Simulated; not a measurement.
{"material": "amorphous Sc₀.₇Er₀.₃O₁.₅ on GaN", "family": "amorphous insulators on GaN and silicon carbide", "design": {"channel": "GaN", "host": "Sc", "guest": "Er", "share": 0.3, "nitrogen": 0}, "what": "one periodic stack of amorphous Sc₀.₇Er₀.₃O₁.₅ and GaN(0001), with two interfaces", "formula": "Er13Ga120Sc31H18N120O75", "method": "Quenched from the melt with the learned potential PET-MAD, and partly relaxed in r²SCAN (our DFT code) with the channel's inner planes held. The barriers use this stack's line-up, HSE06 edges for the channel, and dielectric-dependent PBE0 edges for the vibrating glass. The channel is two mirrored halves, whose backs are capped with hydrogen and face each other across a gap.", "check_against_measurements": {"summary": "Barriers for holes were compared with 18 photoemission values from three groups, mostly of simple oxides on GaN. A change of insulator within one group's values was 0.63 eV off, against 1.03 eV for predicting no change, but among the metal oxides alone it was hardly better than predicting no change. Barriers for electrons failed the same check (1.6 eV off, no better than no change), and oxynitrides, the interface's own dipole and the other properties are unchecked.", "properties": {"barrier for holes": {"bar": "missed, with an error in a change of 0.63 eV, where 0.5 was allowed and predicting no change gives 1.03", "least_change_taken_as_resolved": "0.65 eV"}}, "failed": {"barrier for electrons": "an error in a change of 1.63 eV, against a bar of 0.50 and 1.60 for predicting no change"}}, "known_limit": "Against 12 measured cases on GaN and SiC, ten of this method's conduction edges were within about 0.8 eV, as often high as low. MgO's was about 3 eV too low, and that of an oxide of Al and Ti 1.5 eV too high. So a change in the barrier for electrons between insulators was no better than predicting none. Where our DFT code holds a lanthanide's 4f shell in the core, it uses pslibrary's PAW files with an added f projector. That projector was set by agreement with VASP, so a repeat in VASP isn't wholly independent.", "caveats": ["The learned potential treated Er as Y. DFT has Er with its 4f shell in the core, so the edges leave out any 4f levels.", "By our own rule, a cell is partly crystallised if its cations' strongest Bragg peak is over half a perfect crystal's. Glassy ones have 0.15 to 0.4 of it, and some lie between.", "The hybrid's gaps of these glasses can miss those of real films by about 2 eV either way. Silica's is 9.9 eV against a measured 8.9 (Afanas'ev and Stesmans, 2000), and MgO's barriers on GaN are 2.3 eV for holes and 0.1 for electrons, against a measured 1.2 and 2.8 (Supardan and colleagues, 2019)."], "quench_ps": 13.8, "partly_crystallised": false, "strongest_bragg_peak_of_the_cations": 0.258, "barriers_ev": {"electrons": 1.594, "holes": 1.112}, "r2scan_gap_at_one_k_point_ev": 2.354, "largest_force_left_ev_angstrom": 0.141, "structure_from_learned_potential": {"lattice_angstrom": [[9.567, 5.524, 0.0], [-9.567, 5.524, 0.0], [0.0, 0.0, 47.407]], "sites_fractional": [["Ga", 0.0025, 0.5048, 0.5924], ["Ga", 0.1745, 0.8445, 0.5917], ["Ga", 0.0025, 0.0017, 0.585], ["Ga", 0.1678, 0.3377, 0.5937], ["Ga", 0.333, 0.6694, 0.5914], ["Ga", 0.3395, 0.1693, 0.595], ["Ga", 0.4975, 0.5013, 0.5912], ["Ga", 0.6677, 0.8361, 0.5919], ["Ga", 0.5038, 0.0013, 0.593], ["Ga", 0.6673, 0.3325, 0.5918], ["Ga", 0.8351, 0.6701, 0.5911], ["Ga", 0.8362, 0.1711, 0.5933], ["N", 0.1672, 0.6723, 0.5784], ["N", 0.3413, 0.0084, 0.5783], ["N", 0.1713, 0.1703, 0.58], ["N", 0.3315, 0.5006, 0.5779], ["N", 0.5009, 0.8351, 0.5781], ["N", 0.5013, 0.3356, 0.5786], ["N", 0.6672, 0.6689, 0.5783], ["N", 0.8358, 0.0038, 0.5784], ["N", 0.6701, 0.168, 0.5783], ["N", 0.8344, 0.5014, 0.5785], ["N", 0.0013, 0.8351, 0.5771], ["N", 0.0026, 0.3368, 0.579], ["Ga", 0.1667, 0.6672, 0.5373], ["Ga", 0.3351, 0.0018, 0.5375], ["Ga", 0.1701, 0.1695, 0.5372], ["Ga", 0.3331, 0.5002, 0.5371], ["Ga", 0.4996, 0.8337, 0.5373], ["Ga", 0.5003, 0.3334, 0.5375], ["Ga", 0.6665, 0.6668, 0.5372], ["Ga", 0.8318, 0.0006, 0.5366], ["Ga", 0.6667, 0.1666, 0.5374], ["Ga", 0.8334, 0.4995, 0.5373], ["Ga", 0.0002, 0.8319, 0.536], ["Ga", 0.0004, 0.3338, 0.5377], ["N", 0.0, 0.5, 0.5236], ["N", 0.1667, 0.8333, 0.5236], ["N", 0.0, 0.0, 0.5236], ["N", 0.1667, 0.3333, 0.5236], ["N", 0.3333, 0.6667, 0.5236], ["N", 0.3333, 0.1667, 0.5236], ["N", 0.5, 0.5, 0.5236], ["N", 0.6667, 0.8333, 0.5236], ["N", 0.5, 0.0, 0.5236], ["N", 0.6667, 0.3333, 0.5236], ["N", 0.8333, 0.6667, 0.5236], ["N", 0.8333, 0.1667, 0.5236], ["Ga", 0.0, 0.5, 0.4823], ["Ga", 0.1667, 0.8333, 0.4823], ["Ga", 0.0, 0.0, 0.4823], ["Ga", 0.1667, 0.3333, 0.4823], ["Ga", 0.3333, 0.6667, 0.4823], ["Ga", 0.3333, 0.1667, 0.4823], ["Ga", 0.5, 0.5, 0.4823], ["Ga", 0.6667, 0.8333, 0.4823], ["Ga", 0.5, 0.0, 0.4823], ["Ga", 0.6667, 0.3333, 0.4823], ["Ga", 0.8333, 0.6667, 0.4823], ["Ga", 0.8333, 0.1667, 0.4823], ["N", 0.1667, 0.6667, 0.4688], ["N", 0.3333, 1.0, 0.4688], ["N", 0.1667, 0.1667, 0.4688], ["N", 0.3333, 0.5, 0.4688], ["N", 0.5, 0.8333, 0.4688], ["N", 0.5, 0.3333, 0.4688], ["N", 0.6667, 0.6667, 0.4688], ["N", 0.8333, 1.0, 0.4688], ["N", 0.6667, 0.1667, 0.4688], ["N", 0.8333, 0.5, 0.4688], ["N", 0.0, 0.8333, 0.4688], ["N", 1.0, 0.3333, 0.4688], ["Ga", 0.1667, 0.6667, 0.4275], ["Ga", 0.3333, 1.0, 0.4275], ["Ga", 0.1667, 0.1667, 0.4275], ["Ga", 0.3333, 0.5, 0.4275], ["Ga", 0.5, 0.8333, 0.4275], ["Ga", 0.5, 0.3333, 0.4275], ["Ga", 0.6667, 0.6667, 0.4275], ["Ga", 0.8333, 1.0, 0.4275], ["Ga", 0.6667, 0.1667, 0.4275], ["Ga", 0.8333, 0.5, 0.4275], ["Ga", 0.0, 0.8333, 0.4275], ["Ga", 1.0, 0.3333, 0.4275], ["N", 0.0, 0.5, 0.414], ["N", 0.1667, 0.8333, 0.414], ["N", 0.0, 0.0, 0.414], ["N", 0.1667, 0.3333, 0.414], ["N", 0.3333, 0.6667, 0.414], ["N", 0.3333, 0.1667, 0.414], ["N", 0.5, 0.5, 0.414], ["N", 0.6667, 0.8333, 0.414], ["N", 0.5, 0.0, 0.414], ["N", 0.6667, 0.3333, 0.414], ["N", 0.8333, 0.6667, 0.414], ["N", 0.8333, 0.1667, 0.414], ["Ga", 0.0, 0.5, 0.3727], ["Ga", 0.1667, 0.8333, 0.3727], ["Ga", 0.0, 0.0, 0.3727], ["Ga", 0.1667, 0.3333, 0.3727], ["Ga", 0.3333, 0.6667, 0.3727], ["Ga", 0.3333, 0.1667, 0.3727], ["Ga", 0.5, 0.5, 0.3727], ["Ga", 0.6667, 0.8333, 0.3727], ["Ga", 0.5, 0.0, 0.3727], ["Ga", 0.6667, 0.3333, 0.3727], ["Ga", 0.8333, 0.6667, 0.3727], ["Ga", 0.8333, 0.1667, 0.3727], ["N", 0.1667, 0.6667, 0.3592], ["N", 0.3333, 1.0, 0.3592], ["N", 0.1667, 0.1667, 0.3592], ["N", 0.3333, 0.5, 0.3592], ["N", 0.5, 0.8333, 0.3592], ["N", 0.5, 0.3333, 0.3592], ["N", 0.6667, 0.6667, 0.3592], ["N", 0.8333, 1.0, 0.3592], ["N", 0.6667, 0.1667, 0.3592], ["N", 0.8333, 0.5, 0.3592], ["N", 0.0, 0.8333, 0.3592], ["N", 1.0, 0.3333, 0.3592], ["H", 0.3333, 1.0, 0.3377], ["H", 0.1667, 0.1667, 0.3377], ["H", 0.3333, 0.5, 0.3377], ["H", 0.5, 0.8333, 0.3377], ["H", 0.6667, 0.6667, 0.3377], ["H", 0.6667, 0.1667, 0.3377], ["H", 0.8333, 0.5, 0.3377], ["H", 0.0, 0.8333, 0.3377], ["H", 1.0, 0.3333, 0.3377], ["Ga", 0.0059, 0.498, 0.9995], ["Ga", 0.1685, 0.8286, 0.0008], ["Ga", 0.0003, 0.9945, 1.0], ["Ga", 0.1703, 0.33, 0.0022], ["Ga", 0.3382, 0.6683, 0.0008], ["Ga", 0.3346, 0.1602, 0.9969], ["Ga", 0.5022, 0.499, 0.0078], ["Ga", 0.6697, 0.8317, 0.9997], ["Ga", 0.5028, 0.9954, 0.9974], ["Ga", 0.6672, 0.3322, 0.9982], ["Ga", 0.8385, 0.6662, 0.9992], ["Ga", 0.8379, 0.165, 0.9993], ["N", 0.1695, 0.6624, 0.0142], ["N", 0.3374, 0.9977, 0.0127], ["N", 0.1705, 0.1614, 0.013], ["N", 0.3358, 0.4996, 0.0148], ["N", 0.5047, 0.8329, 0.0138], ["N", 0.4996, 0.3293, 0.0128], ["N", 0.6713, 0.6648, 0.0138], ["N", 0.8345, 0.9982, 0.0136], ["N", 0.6683, 0.1653, 0.0116], ["N", 0.8359, 0.4974, 0.0122], ["N", 0.0021, 0.8307, 0.0141], ["N", 0.0028, 0.3318, 0.014], ["Ga", 0.1666, 0.666, 0.055], ["Ga", 0.3343, 0.9998, 0.054], ["Ga", 0.1674, 0.1651, 0.0544], ["Ga", 0.3321, 0.5003, 0.0561], ["Ga", 0.5008, 0.8341, 0.0546], ["Ga", 0.4997, 0.3301, 0.0551], ["Ga", 0.6694, 0.6688, 0.0556], ["Ga", 0.8338, 0.0004, 0.0546], ["Ga", 0.6667, 0.1658, 0.0536], ["Ga", 0.8338, 0.4996, 0.054], ["Ga", 0.0006, 0.8333, 0.0548], ["Ga", 0.9996, 0.3332, 0.0549], ["N", 0.0, 0.5, 0.0683], ["N", 0.1667, 0.8333, 0.0683], ["N", 0.0, 0.0, 0.0683], ["N", 0.1667, 0.3333, 0.0683], ["N", 0.3333, 0.6667, 0.0683], ["N", 0.3333, 0.1667, 0.0683], ["N", 0.5, 0.5, 0.0683], ["N", 0.6667, 0.8333, 0.0683], ["N", 0.5, 0.0, 0.0683], ["N", 0.6667, 0.3333, 0.0683], ["N", 0.8333, 0.6667, 0.0683], ["N", 0.8333, 0.1667, 0.0683], ["Ga", 0.0, 0.5, 0.1096], ["Ga", 0.1667, 0.8333, 0.1096], ["Ga", 0.0, 0.0, 0.1096], ["Ga", 0.1667, 0.3333, 0.1096], ["Ga", 0.3333, 0.6667, 0.1096], ["Ga", 0.3333, 0.1667, 0.1096], ["Ga", 0.5, 0.5, 0.1096], ["Ga", 0.6667, 0.8333, 0.1096], ["Ga", 0.5, 0.0, 0.1096], ["Ga", 0.6667, 0.3333, 0.1096], ["Ga", 0.8333, 0.6667, 0.1096], ["Ga", 0.8333, 0.1667, 0.1096], ["N", 0.1667, 0.6667, 0.1231], ["N", 0.3333, 1.0, 0.1231], ["N", 0.1667, 0.1667, 0.1231], ["N", 0.3333, 0.5, 0.1231], ["N", 0.5, 0.8333, 0.1231], ["N", 0.5, 0.3333, 0.1231], ["N", 0.6667, 0.6667, 0.1231], ["N", 0.8333, 1.0, 0.1231], ["N", 0.6667, 0.1667, 0.1231], ["N", 0.8333, 0.5, 0.1231], ["N", 0.0, 0.8333, 0.1231], ["N", 1.0, 0.3333, 0.1231], ["Ga", 0.1667, 0.6667, 0.1644], ["Ga", 0.3333, 1.0, 0.1644], ["Ga", 0.1667, 0.1667, 0.1644], ["Ga", 0.3333, 0.5, 0.1644], ["Ga", 0.5, 0.8333, 0.1644], ["Ga", 0.5, 0.3333, 0.1644], ["Ga", 0.6667, 0.6667, 0.1644], ["Ga", 0.8333, 1.0, 0.1644], ["Ga", 0.6667, 0.1667, 0.1644], ["Ga", 0.8333, 0.5, 0.1644], ["Ga", 0.0, 0.8333, 0.1644], ["Ga", 1.0, 0.3333, 0.1644], ["N", 0.0, 0.5, 0.1779], ["N", 0.1667, 0.8333, 0.1779], ["N", 0.0, 0.0, 0.1779], ["N", 0.1667, 0.3333, 0.1779], ["N", 0.3333, 0.6667, 0.1779], ["N", 0.3333, 0.1667, 0.1779], ["N", 0.5, 0.5, 0.1779], ["N", 0.6667, 0.8333, 0.1779], ["N", 0.5, 0.0, 0.1779], ["N", 0.6667, 0.3333, 0.1779], ["N", 0.8333, 0.6667, 0.1779], ["N", 0.8333, 0.1667, 0.1779], ["Ga", 0.0, 0.5, 0.2191], ["Ga", 0.1667, 0.8333, 0.2191], ["Ga", 0.0, 0.0, 0.2191], ["Ga", 0.1667, 0.3333, 0.2191], ["Ga", 0.3333, 0.6667, 0.2191], ["Ga", 0.3333, 0.1667, 0.2191], ["Ga", 0.5, 0.5, 0.2191], ["Ga", 0.6667, 0.8333, 0.2191], ["Ga", 0.5, 0.0, 0.2191], ["Ga", 0.6667, 0.3333, 0.2191], ["Ga", 0.8333, 0.6667, 0.2191], ["Ga", 0.8333, 0.1667, 0.2191], ["N", 0.1667, 0.6667, 0.2326], ["N", 0.3333, 1.0, 0.2326], ["N", 0.1667, 0.1667, 0.2326], ["N", 0.3333, 0.5, 0.2326], ["N", 0.5, 0.8333, 0.2326], ["N", 0.5, 0.3333, 0.2326], ["N", 0.6667, 0.6667, 0.2326], ["N", 0.8333, 1.0, 0.2326], ["N", 0.6667, 0.1667, 0.2326], ["N", 0.8333, 0.5, 0.2326], ["N", 0.0, 0.8333, 0.2326], ["N", 1.0, 0.3333, 0.2326], ["H", 0.3333, 1.0, 0.2542], ["H", 0.1667, 0.1667, 0.2542], ["H", 0.3333, 0.5, 0.2542], ["H", 0.5, 0.8333, 0.2542], ["H", 0.6667, 0.6667, 0.2542], ["H", 0.6667, 0.1667, 0.2542], ["H", 0.8333, 0.5, 0.2542], ["H", 0.0, 0.8333, 0.2542], ["H", 1.0, 0.3333, 0.2542], ["Sc", 0.4221, 0.3313, 0.7725], ["Er", 0.474, 0.2575, 0.8645], ["O", 0.8808, 0.8743, 0.7462], ["O", 0.6853, 0.5967, 0.7295], ["O", 0.1756, 0.3432, 0.6328], ["O", 0.626, 0.1862, 0.848], ["Sc", 0.6298, 0.1953, 0.8067], ["O", 0.668, 0.8098, 0.9615], ["O", 0.3787, 0.4498, 0.742], ["O", 0.5197, 0.2813, 0.7411], ["O", 0.5269, 0.8457, 0.6781], ["O", 0.8072, 0.6894, 0.9024], ["Sc", 0.2677, 0.3754, 0.8885], ["Sc", 0.5064, 0.8093, 0.9372], ["Sc", 0.8276, 0.8278, 0.9362], ["O", 0.9583, 0.3283, 0.8468], ["O", 0.1067, 0.3288, 0.913], ["O", 0.8512, 0.6827, 0.9604], ["Er", 0.3163, 0.6875, 0.8729], ["Er", 0.8361, 0.8086, 0.7021], ["O", 0.0182, 0.5005, 0.9595], ["Sc", 0.9987, 0.5536, 0.7074], ["O", 0.3052, 0.3905, 0.7983], ["Sc", 0.6239, 0.8857, 0.8262], ["O", 0.5095, 0.2773, 0.809], ["O", 0.1602, 0.8038, 0.9627], ["Sc", 0.008, 0.2072, 0.6977], ["Sc", 0.1758, 0.5095, 0.6554], ["Er", 0.038, 0.717, 0.6528], ["O", 0.5717, 0.4953, 0.8477], ["Sc", 0.7504, 0.6947, 0.7687], ["O", 0.6736, 0.1688, 0.6758], ["Er", 0.0388, 0.0831, 0.7591], ["O", 0.4258, 0.7619, 0.7389], ["O", 0.2516, 0.1495, 0.7523], ["O", 0.1933, 0.2105, 0.6916], ["O", 0.1213, 0.652, 0.8533], ["O", 0.0352, 0.088, 0.8037], ["O", 0.0868, 0.4394, 0.7947], ["Sc", 0.345, 0.1827, 0.7145], ["O", 0.5201, 0.7279, 0.8524], ["O", 0.7994, 0.9683, 0.8473], ["O", 0.8354, 0.5027, 0.8497], ["O", 0.0031, 0.3755, 0.6826], ["Er", 0.3617, 0.8352, 0.7006], ["O", 0.1025, 0.8233, 0.9084], ["O", 0.3467, 0.517, 0.6773], ["O", 0.8063, 0.1817, 0.8998], ["O", 0.8121, 0.4771, 0.6807], ["O", 0.4346, 0.7004, 0.7965], ["Sc", 0.8321, 0.329, 0.6554], ["Er", 0.2801, 0.5467, 0.7649], ["O", 0.8673, 0.1835, 0.9604], ["Sc", 0.7957, 0.3145, 0.8713], ["O", 0.1735, 0.8828, 0.6285], ["O", 0.7137, 0.8358, 0.7938], ["Er", 0.9162, 0.8874, 0.8224], ["Sc", 0.4506, 0.5501, 0.822], ["Sc", 0.0229, 0.169, 0.9418], ["O", 0.6689, 0.8381, 0.9083], ["O", 0.8598, 0.6834, 0.8009], ["Sc", 0.7045, 0.4896, 0.8161], ["Sc", 0.5028, 0.6911, 0.6516], ["O", 0.0082, 0.51, 0.6319], ["Sc", 0.9694, 0.6728, 0.8768], ["O", 0.3521, 0.5762, 0.9079], ["Sc", 0.4945, 0.1371, 0.6558], ["O", 0.3273, 0.6565, 0.6299], ["Er", 0.6704, 0.5129, 0.6522], ["Er", 0.6004, 0.6235, 0.8871], ["O", 0.4563, 0.3996, 0.9018], ["Sc", 0.9942, 0.4957, 0.8262], ["Sc", 0.4997, 0.286, 0.9297], ["O", 0.5174, 0.0099, 0.6315], ["O", 0.6583, 0.3393, 0.9592], ["Sc", 0.9481, 0.3783, 0.7611], ["O", 0.8589, 0.0176, 0.6861], ["O", 0.3639, 0.1981, 0.6338], ["O", 0.584, 0.5333, 0.7891], ["O", 0.3502, 0.6571, 0.9623], ["O", 0.9846, 0.9896, 0.9614], ["O", 0.3958, 0.843, 0.9065], ["Sc", 0.8042, 0.0129, 0.8882], ["O", 0.4904, 0.5048, 0.6304], ["O", 0.8058, 0.3751, 0.7972], ["Sc", 0.6778, 0.4119, 0.7177], ["O", 0.4956, 0.9652, 0.9589], ["O", 0.6668, 0.3284, 0.6312], ["O", 0.9694, 0.0201, 0.9075], ["O", 0.026, 0.8672, 0.857], ["O", 0.8361, 0.1731, 0.6318], ["O", 0.4954, 0.3659, 0.6875], ["Sc", 0.5569, 0.8481, 0.7698], ["Sc", 0.4858, 0.5333, 0.7074], ["O", 0.6418, 0.6651, 0.6787], ["O", 0.9395, 0.5159, 0.9067], ["O", 0.1815, 0.3352, 0.9636], ["O", 0.3741, 0.0403, 0.6931], ["O", 0.1761, 0.6647, 0.6809], ["O", 0.1086, 0.5388, 0.7403], ["O", 0.2144, 0.2013, 0.8629], ["O", 0.2828, 0.4779, 0.852], ["O", 0.8421, 0.4314, 0.7358], ["O", 0.9772, 0.225, 0.7407], ["Er", 0.8193, 0.3243, 0.9344], ["O", 0.9883, 0.744, 0.6968], ["Sc", 0.6967, 0.0087, 0.6581], ["Sc", 0.1292, 0.0089, 0.8861], ["Sc", 0.9987, 0.6679, 0.9386], ["O", 0.6382, 0.3005, 0.9003], ["O", 0.5853, 0.0002, 0.7959], ["Sc", 0.3167, 0.3258, 0.6566], ["Sc", 0.1985, 0.496, 0.9406], ["Er", 0.3135, 0.9495, 0.9325], ["O", 0.3559, 0.1535, 0.9584], ["Er", 0.1224, 0.2882, 0.8269], ["O", 0.341, 0.1081, 0.8995], ["O", 0.6654, 0.8468, 0.6302], ["O", 0.8463, 0.675, 0.6298]]}, "structure_after_r2scan": {"lattice_angstrom": [[9.567, 5.524, 0.0], [-9.567, 5.524, 0.0], [0.0, 0.0, 47.407]], "sites_fractional": [["Ga", 0.0004, 0.5045, 0.5928], ["Ga", 0.172, 0.843, 0.5923], ["Ga", 0.0011, 0.0013, 0.5856], ["Ga", 0.1662, 0.3377, 0.5937], ["Ga", 0.3311, 0.6688, 0.5916], ["Ga", 0.3377, 0.1695, 0.5949], ["Ga", 0.4962, 0.5011, 0.5917], ["Ga", 0.6657, 0.8359, 0.5922], ["Ga", 0.5016, 0.001, 0.5929], ["Ga", 0.6651, 0.3323, 0.5923], ["Ga", 0.8328, 0.6688, 0.5916], ["Ga", 0.834, 0.1705, 0.5935], ["N", 0.1654, 0.6714, 0.5786], ["N", 0.3384, 0.0074, 0.5786], ["N", 0.1699, 0.1705, 0.58], ["N", 0.3306, 0.5006, 0.5781], ["N", 0.4992, 0.8347, 0.5782], ["N", 0.4999, 0.3355, 0.5788], ["N", 0.6658, 0.6689, 0.5786], ["N", 0.8342, 0.0037, 0.5787], ["N", 0.6683, 0.1681, 0.5785], ["N", 0.8325, 0.5006, 0.5787], ["N", 0.9995, 0.8343, 0.5775], ["N", 0.0008, 0.3366, 0.5793], ["Ga", 0.1663, 0.6671, 0.5375], ["Ga", 0.3347, 0.0016, 0.5377], ["Ga", 0.1697, 0.1695, 0.5373], ["Ga", 0.333, 0.5003, 0.5373], ["Ga", 0.4993, 0.8337, 0.5374], ["Ga", 0.5002, 0.3335, 0.5377], ["Ga", 0.6662, 0.6667, 0.5375], ["Ga", 0.8316, 0.0006, 0.5368], ["Ga", 0.6665, 0.1668, 0.5376], ["Ga", 0.8331, 0.4994, 0.5376], ["Ga", 0.9999, 0.8317, 0.5364], ["Ga", 0.0001, 0.334, 0.5379], ["N", 0.0, 0.5, 0.5236], ["N", 0.1667, 0.8333, 0.5236], ["N", 0.0, 0.0, 0.5236], ["N", 0.1667, 0.3333, 0.5236], ["N", 0.3333, 0.6667, 0.5236], ["N", 0.3333, 0.1667, 0.5236], ["N", 0.5, 0.5, 0.5236], ["N", 0.6667, 0.8333, 0.5236], ["N", 0.5, 0.0, 0.5236], ["N", 0.6667, 0.3333, 0.5236], ["N", 0.8333, 0.6667, 0.5236], ["N", 0.8333, 0.1667, 0.5236], ["Ga", 0.0, 0.5, 0.4823], ["Ga", 0.1667, 0.8333, 0.4823], ["Ga", 0.0, 0.0, 0.4823], ["Ga", 0.1667, 0.3333, 0.4823], ["Ga", 0.3333, 0.6667, 0.4823], ["Ga", 0.3333, 0.1667, 0.4823], ["Ga", 0.5, 0.5, 0.4823], ["Ga", 0.6667, 0.8333, 0.4823], ["Ga", 0.5, 0.0, 0.4823], ["Ga", 0.6667, 0.3333, 0.4823], ["Ga", 0.8333, 0.6667, 0.4823], ["Ga", 0.8333, 0.1667, 0.4823], ["N", 0.1667, 0.6667, 0.4688], ["N", 0.3333, 1.0, 0.4688], ["N", 0.1667, 0.1667, 0.4688], ["N", 0.3333, 0.5, 0.4688], ["N", 0.5, 0.8333, 0.4688], ["N", 0.5, 0.3333, 0.4688], ["N", 0.6667, 0.6667, 0.4688], ["N", 0.8333, 1.0, 0.4688], ["N", 0.6667, 0.1667, 0.4688], ["N", 0.8333, 0.5, 0.4688], ["N", 0.0, 0.8333, 0.4688], ["N", 1.0, 0.3333, 0.4688], ["Ga", 0.1667, 0.6667, 0.4275], ["Ga", 0.3333, 1.0, 0.4275], ["Ga", 0.1667, 0.1667, 0.4275], ["Ga", 0.3333, 0.5, 0.4275], ["Ga", 0.5, 0.8333, 0.4275], ["Ga", 0.5, 0.3333, 0.4275], ["Ga", 0.6667, 0.6667, 0.4275], ["Ga", 0.8333, 1.0, 0.4275], ["Ga", 0.6667, 0.1667, 0.4275], ["Ga", 0.8333, 0.5, 0.4275], ["Ga", 0.0, 0.8333, 0.4275], ["Ga", 1.0, 0.3333, 0.4275], ["N", 0.0, 0.5, 0.414], ["N", 0.1667, 0.8333, 0.414], ["N", 0.0, 0.0, 0.414], ["N", 0.1667, 0.3333, 0.414], ["N", 0.3333, 0.6667, 0.414], ["N", 0.3333, 0.1667, 0.414], ["N", 0.5, 0.5, 0.414], ["N", 0.6667, 0.8333, 0.414], ["N", 0.5, 0.0, 0.414], ["N", 0.6667, 0.3333, 0.414], ["N", 0.8333, 0.6667, 0.414], ["N", 0.8333, 0.1667, 0.414], ["Ga", 0.0, 0.5, 0.3727], ["Ga", 0.1667, 0.8333, 0.3727], ["Ga", 0.0, 0.0, 0.3727], ["Ga", 0.1667, 0.3333, 0.3727], ["Ga", 0.3333, 0.6667, 0.3727], ["Ga", 0.3333, 0.1667, 0.3727], ["Ga", 0.5, 0.5, 0.3727], ["Ga", 0.6667, 0.8333, 0.3727], ["Ga", 0.5, 0.0, 0.3727], ["Ga", 0.6667, 0.3333, 0.3727], ["Ga", 0.8333, 0.6667, 0.3727], ["Ga", 0.8333, 0.1667, 0.3727], ["N", 0.1667, 0.6667, 0.3592], ["N", 0.3333, 1.0, 0.3592], ["N", 0.1667, 0.1667, 0.3592], ["N", 0.3333, 0.5, 0.3592], ["N", 0.5, 0.8333, 0.3592], ["N", 0.5, 0.3333, 0.3592], ["N", 0.6667, 0.6667, 0.3592], ["N", 0.8333, 1.0, 0.3592], ["N", 0.6667, 0.1667, 0.3592], ["N", 0.8333, 0.5, 0.3592], ["N", 0.0, 0.8333, 0.3592], ["N", 1.0, 0.3333, 0.3592], ["H", 0.3333, 1.0, 0.3377], ["H", 0.1667, 0.1667, 0.3377], ["H", 0.3333, 0.5, 0.3377], ["H", 0.5, 0.8333, 0.3377], ["H", 0.6667, 0.6667, 0.3377], ["H", 0.6667, 0.1667, 0.3377], ["H", 0.8333, 0.5, 0.3377], ["H", 0.0, 0.8333, 0.3377], ["H", 1.0, 0.3333, 0.3377], ["Ga", 0.0044, 0.4979, 0.9994], ["Ga", 0.168, 0.8296, 0.0009], ["Ga", 0.9981, 0.995, 0.9995], ["Ga", 0.1683, 0.3295, 0.0019], ["Ga", 0.3367, 0.6677, 0.0006], ["Ga", 0.3334, 0.16, 0.9967], ["Ga", 0.5012, 0.4996, 0.0074], ["Ga", 0.668, 0.8321, 0.9994], ["Ga", 0.5001, 0.995, 0.9969], ["Ga", 0.666, 0.3323, 0.9975], ["Ga", 0.8371, 0.6671, 0.999], ["Ga", 0.8357, 0.1662, 0.9989], ["N", 0.1686, 0.6628, 0.0142], ["N", 0.3365, 0.9982, 0.0128], ["N", 0.1691, 0.1615, 0.0128], ["N", 0.3343, 0.4989, 0.0147], ["N", 0.503, 0.8329, 0.0136], ["N", 0.4989, 0.3298, 0.0125], ["N", 0.6704, 0.6657, 0.0137], ["N", 0.8329, 0.9991, 0.0134], ["N", 0.6664, 0.1653, 0.0114], ["N", 0.8347, 0.4979, 0.0121], ["N", 0.0012, 0.8316, 0.0139], ["N", 0.0014, 0.3317, 0.014], ["Ga", 0.1664, 0.6661, 0.0548], ["Ga", 0.3343, 0.9999, 0.0539], ["Ga", 0.1672, 0.165, 0.0541], ["Ga", 0.3318, 0.5002, 0.0559], ["Ga", 0.5006, 0.8344, 0.0544], ["Ga", 0.4996, 0.3302, 0.0548], ["Ga", 0.6694, 0.669, 0.0554], ["Ga", 0.8335, 0.0006, 0.0543], ["Ga", 0.6662, 0.1657, 0.0534], ["Ga", 0.8336, 0.4997, 0.0538], ["Ga", 0.0004, 0.8336, 0.0546], ["Ga", 0.9993, 0.3332, 0.0547], ["N", 0.0, 0.5, 0.0683], ["N", 0.1667, 0.8333, 0.0683], ["N", 0.0, 0.0, 0.0683], ["N", 0.1667, 0.3333, 0.0683], ["N", 0.3333, 0.6667, 0.0683], ["N", 0.3333, 0.1667, 0.0683], ["N", 0.5, 0.5, 0.0683], ["N", 0.6667, 0.8333, 0.0683], ["N", 0.5, 0.0, 0.0683], ["N", 0.6667, 0.3333, 0.0683], ["N", 0.8333, 0.6667, 0.0683], ["N", 0.8333, 0.1667, 0.0683], ["Ga", 0.0, 0.5, 0.1096], ["Ga", 0.1667, 0.8333, 0.1096], ["Ga", 0.0, 0.0, 0.1096], ["Ga", 0.1667, 0.3333, 0.1096], ["Ga", 0.3333, 0.6667, 0.1096], ["Ga", 0.3333, 0.1667, 0.1096], ["Ga", 0.5, 0.5, 0.1096], ["Ga", 0.6667, 0.8333, 0.1096], ["Ga", 0.5, 0.0, 0.1096], ["Ga", 0.6667, 0.3333, 0.1096], ["Ga", 0.8333, 0.6667, 0.1096], ["Ga", 0.8333, 0.1667, 0.1096], ["N", 0.1667, 0.6667, 0.1231], ["N", 0.3333, 1.0, 0.1231], ["N", 0.1667, 0.1667, 0.1231], ["N", 0.3333, 0.5, 0.1231], ["N", 0.5, 0.8333, 0.1231], ["N", 0.5, 0.3333, 0.1231], ["N", 0.6667, 0.6667, 0.1231], ["N", 0.8333, 1.0, 0.1231], ["N", 0.6667, 0.1667, 0.1231], ["N", 0.8333, 0.5, 0.1231], ["N", 0.0, 0.8333, 0.1231], ["N", 1.0, 0.3333, 0.1231], ["Ga", 0.1667, 0.6667, 0.1644], ["Ga", 0.3333, 1.0, 0.1644], ["Ga", 0.1667, 0.1667, 0.1644], ["Ga", 0.3333, 0.5, 0.1644], ["Ga", 0.5, 0.8333, 0.1644], ["Ga", 0.5, 0.3333, 0.1644], ["Ga", 0.6667, 0.6667, 0.1644], ["Ga", 0.8333, 1.0, 0.1644], ["Ga", 0.6667, 0.1667, 0.1644], ["Ga", 0.8333, 0.5, 0.1644], ["Ga", 0.0, 0.8333, 0.1644], ["Ga", 1.0, 0.3333, 0.1644], ["N", 0.0, 0.5, 0.1779], ["N", 0.1667, 0.8333, 0.1779], ["N", 0.0, 0.0, 0.1779], ["N", 0.1667, 0.3333, 0.1779], ["N", 0.3333, 0.6667, 0.1779], ["N", 0.3333, 0.1667, 0.1779], ["N", 0.5, 0.5, 0.1779], ["N", 0.6667, 0.8333, 0.1779], ["N", 0.5, 0.0, 0.1779], ["N", 0.6667, 0.3333, 0.1779], ["N", 0.8333, 0.6667, 0.1779], ["N", 0.8333, 0.1667, 0.1779], ["Ga", 0.0, 0.5, 0.2191], ["Ga", 0.1667, 0.8333, 0.2191], ["Ga", 0.0, 0.0, 0.2191], ["Ga", 0.1667, 0.3333, 0.2191], ["Ga", 0.3333, 0.6667, 0.2191], ["Ga", 0.3333, 0.1667, 0.2191], ["Ga", 0.5, 0.5, 0.2191], ["Ga", 0.6667, 0.8333, 0.2191], ["Ga", 0.5, 0.0, 0.2191], ["Ga", 0.6667, 0.3333, 0.2191], ["Ga", 0.8333, 0.6667, 0.2191], ["Ga", 0.8333, 0.1667, 0.2191], ["N", 0.1667, 0.6667, 0.2326], ["N", 0.3333, 1.0, 0.2326], ["N", 0.1667, 0.1667, 0.2326], ["N", 0.3333, 0.5, 0.2326], ["N", 0.5, 0.8333, 0.2326], ["N", 0.5, 0.3333, 0.2326], ["N", 0.6667, 0.6667, 0.2326], ["N", 0.8333, 1.0, 0.2326], ["N", 0.6667, 0.1667, 0.2326], ["N", 0.8333, 0.5, 0.2326], ["N", 0.0, 0.8333, 0.2326], ["N", 1.0, 0.3333, 0.2326], ["H", 0.3333, 1.0, 0.2542], ["H", 0.1667, 0.1667, 0.2542], ["H", 0.3333, 0.5, 0.2542], ["H", 0.5, 0.8333, 0.2542], ["H", 0.6667, 0.6667, 0.2542], ["H", 0.6667, 0.1667, 0.2542], ["H", 0.8333, 0.5, 0.2542], ["H", 0.0, 0.8333, 0.2542], ["H", 1.0, 0.3333, 0.2542], ["Sc", 0.4108, 0.3328, 0.7727], ["Er", 0.4676, 0.2622, 0.8645], ["O", 0.8724, 0.8761, 0.7468], ["O", 0.678, 0.5997, 0.7301], ["O", 0.1721, 0.344, 0.6328], ["O", 0.6106, 0.1832, 0.8477], ["Sc", 0.6164, 0.1959, 0.8062], ["O", 0.6628, 0.8097, 0.9612], ["O", 0.3718, 0.4547, 0.7428], ["O", 0.5097, 0.2824, 0.7416], ["O", 0.5175, 0.8442, 0.6783], ["O", 0.7928, 0.6892, 0.9013], ["Sc", 0.2596, 0.374, 0.8879], ["Sc", 0.4979, 0.8078, 0.9368], ["Sc", 0.8202, 0.8265, 0.9354], ["O", 0.9475, 0.3235, 0.8463], ["O", 0.1003, 0.3309, 0.9128], ["O", 0.8494, 0.6852, 0.9603], ["Er", 0.3061, 0.6834, 0.8729], ["Er", 0.8267, 0.8066, 0.7032], ["O", 0.0156, 0.5008, 0.9596], ["Sc", 0.9899, 0.5492, 0.7076], ["O", 0.2935, 0.3917, 0.7984], ["Sc", 0.6119, 0.8861, 0.8261], ["O", 0.4988, 0.2809, 0.8098], ["O", 0.1627, 0.8077, 0.9628], ["Sc", 0.0024, 0.2062, 0.6982], ["Sc", 0.171, 0.5099, 0.6556], ["Er", 0.0298, 0.7141, 0.6534], ["O", 0.563, 0.4986, 0.8484], ["Sc", 0.7406, 0.6968, 0.7695], ["O", 0.6679, 0.1661, 0.6761], ["Er", 0.0291, 0.0823, 0.7598], ["O", 0.4108, 0.7591, 0.7391], ["O", 0.2403, 0.1508, 0.7523], ["O", 0.1885, 0.2125, 0.6916], ["O", 0.1121, 0.6498, 0.8542], ["O", 0.024, 0.0884, 0.8039], ["O", 0.0783, 0.4386, 0.7951], ["Sc", 0.3365, 0.1811, 0.7147], ["O", 0.5067, 0.7272, 0.8526], ["O", 0.7868, 0.9643, 0.8474], ["O", 0.8264, 0.5, 0.8504], ["O", 0.9971, 0.3748, 0.683], ["Er", 0.3534, 0.8331, 0.7006], ["O", 0.0945, 0.8301, 0.9092], ["O", 0.341, 0.517, 0.6774], ["O", 0.7995, 0.1836, 0.9], ["O", 0.8019, 0.4718, 0.6814], ["O", 0.4212, 0.699, 0.7965], ["Sc", 0.8249, 0.3271, 0.6557], ["Er", 0.269, 0.5454, 0.7654], ["O", 0.8615, 0.1896, 0.9601], ["Sc", 0.7816, 0.307, 0.8702], ["O", 0.1677, 0.8751, 0.6293], ["O", 0.7006, 0.8348, 0.7942], ["Er", 0.9049, 0.89, 0.8229], ["Sc", 0.4401, 0.5509, 0.822], ["Sc", 0.0135, 0.1694, 0.9414], ["O", 0.6584, 0.8375, 0.9079], ["O", 0.8489, 0.6875, 0.8022], ["Sc", 0.6961, 0.4921, 0.8168], ["Sc", 0.4986, 0.6901, 0.6518], ["O", 0.0028, 0.5105, 0.6324], ["Sc", 0.9578, 0.6719, 0.8771], ["O", 0.3504, 0.5759, 0.9071], ["Sc", 0.4874, 0.1337, 0.656], ["O", 0.3233, 0.6548, 0.63], ["Er", 0.6658, 0.5125, 0.6534], ["Er", 0.5858, 0.6231, 0.8871], ["O", 0.4498, 0.3994, 0.9013], ["Sc", 0.9854, 0.4944, 0.8266], ["Sc", 0.4944, 0.2842, 0.9287], ["O", 0.5131, 0.0104, 0.6313], ["O", 0.6573, 0.3384, 0.9585], ["Sc", 0.94, 0.3762, 0.7615], ["O", 0.8519, 0.0147, 0.6872], ["O", 0.3584, 0.1959, 0.6339], ["O", 0.5737, 0.5346, 0.7898], ["O", 0.3469, 0.6532, 0.9623], ["O", 0.9787, 0.9917, 0.9611], ["O", 0.3791, 0.8352, 0.9069], ["Sc", 0.7947, 0.0126, 0.8881], ["O", 0.4893, 0.5042, 0.6309], ["O", 0.7947, 0.3765, 0.7979], ["Sc", 0.6697, 0.4137, 0.7184], ["O", 0.4872, 0.9635, 0.9584], ["O", 0.6615, 0.33, 0.6318], ["O", 0.9605, 0.021, 0.9072], ["O", 0.0129, 0.8671, 0.8571], ["O", 0.8304, 0.1722, 0.6321], ["O", 0.4891, 0.367, 0.6879], ["Sc", 0.5419, 0.8464, 0.7698], ["Sc", 0.4774, 0.5333, 0.7077], ["O", 0.6366, 0.6643, 0.6792], ["O", 0.9383, 0.5243, 0.9079], ["O", 0.1748, 0.3337, 0.9634], ["O", 0.3688, 0.0382, 0.6937], ["O", 0.1678, 0.6645, 0.6814], ["O", 0.0992, 0.5364, 0.7409], ["O", 0.2091, 0.2026, 0.8625], ["O", 0.2703, 0.4773, 0.8519], ["O", 0.8329, 0.4289, 0.7364], ["O", 0.9734, 0.2253, 0.7415], ["Er", 0.8175, 0.3306, 0.9334], ["O", 0.974, 0.7403, 0.6964], ["Sc", 0.6924, 0.0074, 0.6586], ["Sc", 0.1212, 0.0088, 0.8859], ["Sc", 0.9999, 0.6722, 0.9394], ["O", 0.6337, 0.3027, 0.8995], ["O", 0.5746, 0.0008, 0.7958], ["Sc", 0.3121, 0.325, 0.6566], ["Sc", 0.1937, 0.4952, 0.9404], ["Er", 0.3083, 0.9513, 0.9321], ["O", 0.3532, 0.152, 0.9582], ["Er", 0.1136, 0.2893, 0.8265], ["O", 0.3387, 0.1106, 0.8995], ["O", 0.6609, 0.8462, 0.6305], ["O", 0.8398, 0.6681, 0.6304]]}, "definitions": "The barrier for holes is the channel's valence edge less the insulator's, and that for electrons is the insulator's conduction edge less the channel's. By our own rule, the glass's valence edge passes over one filled level for every 20 anions, which in oxides usually puts it 0.2 to 0.7 eV under the highest, and with nitrogen can put it further. Its conduction edge passes over up to as many empty levels that are spread over fewer than ten atoms.", "run_times": ["r²SCAN and HSE06 on the channel's crystal in our DFT code (4 atoms): 11 s on 16 vCPUs (Intel Xeon).", "melt, quench and vibrations of the glass with PET-MAD, 6 runs (100 atoms): 2,202 to 2,689 s each on 4 vCPUs (AMD EPYC).", "r²SCAN relaxation of the glass in our DFT code, 6 runs (100 atoms): 95 to 447 s each on 16 vCPUs (AMD EPYC, Intel Xeon).", "levels of the glass in our DFT code, once with HSE06 and twice with dielectric-dependent PBE0, 6 runs (100 atoms): 239 to 318 s each on 16 vCPUs (AMD EPYC).", "melt and quench of the insulator on the channel with PET-MAD, 10 runs (287 atoms): 1,365 to 4,571 s each on 16 vCPUs (AMD EPYC).", "r²SCAN relaxation of the stack in our DFT code, 10 runs (377 atoms): 403 to 1,712 s each on 16 vCPUs (AMD EPYC, Intel Xeon)."]}